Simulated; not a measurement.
{"series": "AlN with 16 X on cation sites, in a cell of 48 formula units, as a film at +1% strain", "what_changes": "the element X", "about": "These values are gathered from the members' own records, and the series may have further members that aren't given here. A pair of members is compared in the methods that have both. The methods disagree on it if two put it in opposite orders, each by more than any stated margin, and it's otherwise too close to tell if one is within that margin. Signs are counted likewise. A percentage is null where the mean size is within the margin. Agreement between methods doesn't show that they're right.", "quantities": [{"quantity": "the wurtzite phase's gap, in eV", "methods_and_checks": ["DFT, from structures that the learned potential PET-MAD proposed. Each semilocal functional has its own relaxations, and any other method is a single point on those of r²SCAN+rVV10. A film is a bulk cell, strained from its own composition's stress-free wurtzite phase. The gap counts a defect's level. The nearest checks against measurements follow. The HSE06 gap, against AlScN, AlBN, AlYN and ZnMgO films: 12% off on 13 values (mark 10%); the changes are 39% off; 7 of 8 go the right way. This missed our marks."], "members": [{"member": "Sc", "r²SCAN+rVV10": 3.45, "r²SCAN": 3.51, "PBEsol": 2.93, "LDA": 2.84, "HSE06": 4.32}, {"member": "Y", "r²SCAN+rVV10": 3.07, "r²SCAN": 3.11, "PBEsol": 2.61, "LDA": 2.59, "HSE06": 3.84}, {"member": "Gd", "r²SCAN+rVV10": 2.86, "r²SCAN": 2.89, "PBEsol": 2.44, "LDA": 2.41, "HSE06": 3.6}, {"member": "La", "r²SCAN+rVV10": 2.1, "r²SCAN": 2.13, "PBEsol": 1.68, "LDA": 1.71, "HSE06": 2.86}, {"member": "Lu", "r²SCAN+rVV10": 3.47, "r²SCAN": 3.49, "PBEsol": 2.94, "LDA": 2.99, "HSE06": 4.22}, {"member": "In", "r²SCAN+rVV10": 2.39, "r²SCAN": 2.4, "PBEsol": 1.91, "LDA": 2.09, "HSE06": 3.16}], "agreement": {"margin": 0.03, "all methods": {"on_each_member's_sign": {"agree": 6, "disagree": 0}, "on_each_pair's_order": {"agree": 14, "disagree": 1}}, "r²SCAN against r²SCAN+rVV10": {"on_each_member's_sign": {"agree": 6, "disagree": 0}, "on_each_pair's_order": {"agree": 14, "disagree": 0, "too_close_to_tell": 1}, "mean_difference": 0.0317, "mean_absolute_difference_as_percent_of_the_mean_size": 1.1, "mean_absolute_difference_in_changes_between_members_as_percent_of_their_mean_size": 3.0}, "PBEsol against r²SCAN+rVV10": {"on_each_member's_sign": {"agree": 6, "disagree": 0}, "on_each_pair's_order": {"agree": 14, "disagree": 0, "too_close_to_tell": 1}, "mean_difference": -0.472, "mean_absolute_difference_as_percent_of_the_mean_size": 16.3, "mean_absolute_difference_in_changes_between_members_as_percent_of_their_mean_size": 8.5}, "LDA against r²SCAN+rVV10": {"on_each_member's_sign": {"agree": 6, "disagree": 0}, "on_each_pair's_order": {"agree": 14, "disagree": 0, "too_close_to_tell": 1}, "mean_difference": -0.452, "mean_absolute_difference_as_percent_of_the_mean_size": 15.6, "mean_absolute_difference_in_changes_between_members_as_percent_of_their_mean_size": 18.1}, "HSE06 against r²SCAN+rVV10": {"on_each_member's_sign": {"agree": 6, "disagree": 0}, "on_each_pair's_order": {"agree": 14, "disagree": 0, "too_close_to_tell": 1}, "mean_difference": 0.777, "mean_absolute_difference_as_percent_of_the_mean_size": 26.9, "mean_absolute_difference_in_changes_between_members_as_percent_of_their_mean_size": 7.0}}}, {"quantity": "the barrier to uniform reversal by the layered hexagonal structure, in meV per formula unit", "methods_and_checks": ["DFT, from structures that the learned potential PET-MAD proposed. Each semilocal functional has its own relaxations, and any other method is a single point on those of r²SCAN+rVV10. A film is a bulk cell, strained from its own composition's stress-free wurtzite phase. A barrier is its top over the starting state, so it leaves out the larger climb from any lower structure on the way. Barriers have no measured values. The nearest checks against measurements follow, for r²SCAN+rVV10. The steepest slope of a uniform reversal's energy against its polarisation, in stress-free cells, against alloy films' coercive fields: 4.0 times as large on 9 values (mark 50%). This missed our marks. In clamped AlScN it's 6 times. Films switch by nuclei and moving walls. That slope's relative changes, against those of coercive fields: the changes are 39% off; 12 of 14 go the right way. This met our marks."], "members": [{"member": "Sc", "r²SCAN+rVV10": 166.7, "r²SCAN": 178.9, "PBEsol": 126.6, "LDA": 116.9, "HSE06": 166.0}, {"member": "Y", "r²SCAN+rVV10": 282.2, "r²SCAN": 284.7, "PBEsol": 243.7, "LDA": 250.6, "HSE06": 274.5}, {"member": "Gd", "r²SCAN+rVV10": 325.3, "r²SCAN": 322.4, "PBEsol": 290.8, "LDA": 301.3, "HSE06": 321.7}, {"member": "La", "note": "No value, as the reversed state had 1 of its 24 columns turn back."}, {"member": "Lu", "r²SCAN+rVV10": 256.8, "r²SCAN": 264.8, "PBEsol": 220.2, "LDA": 220.9, "HSE06": 272.5}, {"member": "In", "r²SCAN+rVV10": 457.1, "r²SCAN": 457.4, "PBEsol": 429.2, "LDA": 444.7, "HSE06": 454.2}], "agreement": {"margin": 2.0, "all methods": {"on_each_member's_sign": {"agree": 5, "disagree": 0}, "on_each_pair's_order": {"agree": 9, "disagree": 0, "too_close_to_tell": 1}}, "r²SCAN against r²SCAN+rVV10": {"on_each_member's_sign": {"agree": 5, "disagree": 0}, "on_each_pair's_order": {"agree": 10, "disagree": 0}, "mean_difference": 4.02, "mean_absolute_difference_as_percent_of_the_mean_size": 1.7, "mean_absolute_difference_in_changes_between_members_as_percent_of_their_mean_size": 5.8}, "PBEsol against r²SCAN+rVV10": {"on_each_member's_sign": {"agree": 5, "disagree": 0}, "on_each_pair's_order": {"agree": 10, "disagree": 0}, "mean_difference": -35.5, "mean_absolute_difference_as_percent_of_the_mean_size": 11.9, "mean_absolute_difference_in_changes_between_members_as_percent_of_their_mean_size": 4.4}, "LDA against r²SCAN+rVV10": {"on_each_member's_sign": {"agree": 5, "disagree": 0}, "on_each_pair's_order": {"agree": 10, "disagree": 0}, "mean_difference": -30.7, "mean_absolute_difference_as_percent_of_the_mean_size": 10.3, "mean_absolute_difference_in_changes_between_members_as_percent_of_their_mean_size": 13.4}, "HSE06 against r²SCAN+rVV10": {"on_each_member's_sign": {"agree": 5, "disagree": 0}, "on_each_pair's_order": {"agree": 9, "disagree": 0, "too_close_to_tell": 1}, "mean_difference": 0.16, "mean_absolute_difference_as_percent_of_the_mean_size": 2.1, "mean_absolute_difference_in_changes_between_members_as_percent_of_their_mean_size": 7.7}}}, {"quantity": "the barrier on the lowest free path found, in meV per formula unit", "methods_and_checks": ["DFT, from structures that the learned potential PET-MAD proposed. Each semilocal functional has its own relaxations, and any other method is a single point on those of r²SCAN+rVV10. A film is a bulk cell, strained from its own composition's stress-free wurtzite phase. A barrier is its top over the starting state, so it leaves out the larger climb from any lower structure on the way. On a free path the rows of atoms needn't reverse in step, so its barrier depends on the cell's size. The main method is r²SCAN+rVV10. The other methods have only the saddle that is highest in the main one. Barriers have no measured values. The nearest checks against measurements follow, for r²SCAN+rVV10. The steepest slope of a uniform reversal's energy against its polarisation, in stress-free cells, against alloy films' coercive fields: 4.0 times as large on 9 values (mark 50%). This missed our marks. In clamped AlScN it's 6 times. Films switch by nuclei and moving walls. That slope's relative changes, against those of coercive fields: the changes are 39% off; 12 of 14 go the right way. This met our marks."], "members": [{"member": "Sc", "r²SCAN+rVV10": 55.3, "r²SCAN": 53.8, "PBEsol": 52.2, "LDA": 52.7, "HSE06": 52.5}, {"member": "Y", "r²SCAN+rVV10": 29.7, "r²SCAN": 25.2, "PBEsol": 32.4, "LDA": 35.0, "HSE06": 24.3}, {"member": "Gd", "note": "Its own record lists a doubt. On the free path HSE06 has only a point at the r²SCAN+rVV10 top, and is much lower there. Its own top may lie elsewhere on that path and be higher.", "r²SCAN+rVV10": 29.0, "r²SCAN": 23.6, "PBEsol": 32.0, "LDA": 35.4, "HSE06": 19.8}, {"member": "La", "note": "No value, for a reason that its own record gives."}, {"member": "Lu", "r²SCAN+rVV10": 47.0, "r²SCAN": 43.2, "PBEsol": 47.2, "LDA": 50.3, "HSE06": 38.9}, {"member": "In", "r²SCAN+rVV10": 88.6, "r²SCAN": 83.4, "PBEsol": 85.3, "LDA": 90.0, "HSE06": 82.2}], "agreement": {"margin": 2.0, "all methods": {"on_each_member's_sign": {"agree": 5, "disagree": 0}, "on_each_pair's_order": {"agree": 9, "disagree": 0, "too_close_to_tell": 1}}, "r²SCAN against r²SCAN+rVV10": {"on_each_member's_sign": {"agree": 5, "disagree": 0}, "on_each_pair's_order": {"agree": 9, "disagree": 0, "too_close_to_tell": 1}, "mean_difference": -4.08, "mean_absolute_difference_as_percent_of_the_mean_size": 8.2, "mean_absolute_difference_in_changes_between_members_as_percent_of_their_mean_size": 6.4}, "PBEsol against r²SCAN+rVV10": {"on_each_member's_sign": {"agree": 5, "disagree": 0}, "on_each_pair's_order": {"agree": 9, "disagree": 0, "too_close_to_tell": 1}, "mean_difference": -0.1, "mean_absolute_difference_as_percent_of_the_mean_size": 4.9, "mean_absolute_difference_in_changes_between_members_as_percent_of_their_mean_size": 12.7}, "LDA against r²SCAN+rVV10": {"on_each_member's_sign": {"agree": 5, "disagree": 0}, "on_each_pair's_order": {"agree": 9, "disagree": 0, "too_close_to_tell": 1}, "mean_difference": 2.76, "mean_absolute_difference_as_percent_of_the_mean_size": 7.6, "mean_absolute_difference_in_changes_between_members_as_percent_of_their_mean_size": 15.1}, "HSE06 against r²SCAN+rVV10": {"on_each_member's_sign": {"agree": 5, "disagree": 0}, "on_each_pair's_order": {"agree": 9, "disagree": 0, "too_close_to_tell": 1}, "mean_difference": -6.38, "mean_absolute_difference_as_percent_of_the_mean_size": 12.8, "mean_absolute_difference_in_changes_between_members_as_percent_of_their_mean_size": 10.7}}}, {"quantity": "the polarisation that reverses by the layered hexagonal structure, in μC/cm²", "methods_and_checks": ["DFT, from structures that the learned potential PET-MAD proposed. Each semilocal functional has its own relaxations, and any other method is a single point on those of r²SCAN+rVV10. A film is a bulk cell, strained from its own composition's stress-free wurtzite phase. The nearest checks against measurements follow, for r²SCAN+rVV10. The polarisation, against the remanent one of AlScN, AlBN, AlYN, AlGdN, GaScN and ZnMgO films: 7% off on 15 values (mark 10%); the changes are 37% off; 6 of 6 go the right way. This met our marks."], "members": [{"member": "Sc", "r²SCAN+rVV10": 103.2, "r²SCAN": 104.4, "PBEsol": 100.3, "LDA": 99.8}, {"member": "Y", "r²SCAN+rVV10": 99.9, "r²SCAN": 100.1, "PBEsol": 98.1, "LDA": 99.2}, {"member": "Gd", "r²SCAN+rVV10": 103.0, "r²SCAN": 102.9, "PBEsol": 101.5, "LDA": 102.9}, {"member": "La", "note": "No value, as the reversed state had 1 of its 24 columns turn back."}, {"member": "Lu", "r²SCAN+rVV10": 103.0, "r²SCAN": 103.4, "PBEsol": 101.5, "LDA": 102.6}, {"member": "In", "r²SCAN+rVV10": 121.2, "r²SCAN": 120.9, "PBEsol": 121.0, "LDA": 123.1}], "agreement": {"margin": 0.3, "all methods": {"on_each_member's_sign": {"agree": 5, "disagree": 0}, "on_each_pair's_order": {"agree": 7, "disagree": 2, "too_close_to_tell": 1}}, "r²SCAN against r²SCAN+rVV10": {"on_each_member's_sign": {"agree": 5, "disagree": 0}, "on_each_pair's_order": {"agree": 7, "disagree": 0, "too_close_to_tell": 3}, "mean_difference": 0.28, "mean_absolute_difference_as_percent_of_the_mean_size": 0.4, "mean_absolute_difference_in_changes_between_members_as_percent_of_their_mean_size": 8.2}, "PBEsol against r²SCAN+rVV10": {"on_each_member's_sign": {"agree": 5, "disagree": 0}, "on_each_pair's_order": {"agree": 7, "disagree": 0, "too_close_to_tell": 3}, "mean_difference": -1.58, "mean_absolute_difference_as_percent_of_the_mean_size": 1.5, "mean_absolute_difference_in_changes_between_members_as_percent_of_their_mean_size": 13.3}, "LDA against r²SCAN+rVV10": {"on_each_member's_sign": {"agree": 5, "disagree": 0}, "on_each_pair's_order": {"agree": 7, "disagree": 0, "too_close_to_tell": 3}, "mean_difference": -0.54, "mean_absolute_difference_as_percent_of_the_mean_size": 1.2, "mean_absolute_difference_in_changes_between_members_as_percent_of_their_mean_size": 26.2}}}]}